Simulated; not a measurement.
{"formula": "CuPdPuO6", "space_group": "P-1", "property": "Bader charges", "method": {"name": "r²SCAN+U (U = 3 eV on Cu), with Bader's analysis of the density", "program": "our DFT code", "known_error": "In our tests on over 100 crystals, our DFT code's and VASP's mean charges of an element differed by 0.01 e in the median, and by about 0.3 e at most, in perchlorates, where our DFT code's match a calculation with all the electrons."}, "notes": ["Sites are numbered by element in the order of the structure's list, and are given only where an element's atoms differ by 0.05 e or more.", "A Bader charge is not an oxidation state: in a salt it's usually smaller, and in an alloy it also counts how the atoms share the space.", "Our own script averages the atoms' charges, and gives any maximum of the density on a bond between two like atoms of a non-metal or metalloid to those atoms.", "The values leave out spin–orbit coupling.", "The remaining notes are on the crystal's structure and ground state.", "A partly filled 5f shell has several states in r²SCAN, and a calculation can end in one that is up to 0.1 eV per atom above the lowest, with another gap and another ranking of the magnetic orders. An order of the 5f electrons can distort a crystal far more here than it really does: in our tests it strained a cubic one by 3.5%.", "r²SCAN puts the filled 5f levels of plutonium too high and the empty ones too low, so the real gap may be much wider than r²SCAN's, as it was by 1.5 to 2 eV in our tests of three dioxides.", "r²SCAN+U can choose the wrong magnetic order, or give one to a crystal that really has none.", "Where Cu is beyond divalent, the gap and the moments can be false: r²SCAN with a U gave both to LaCuO₃, whose films are paramagnetic metals (Wang et al., arXiv:2504.07369, 2025)."], "caution": "The crystal's structure or ground state is in some doubt; see the notes after the results.", "values": {"mean_charges_e": {"Cu": 1.31, "Pd": 1.46, "Pu": 2.65, "O": -0.9}, "charges_of_unlike_sites_e": {"O1": -0.85, "O2": -0.93, "O3": -0.93, "O4": -0.93, "O5": -0.93, "O6": -0.85}, "mean_basin_volumes_Å3": {"Cu": 9.8, "Pd": 11.0, "Pu": 13.8, "O": 12.1}}, "structure": {"cell": {"a": 5.011, "b": 5.332, "c": 9.083, "alpha": 89.14, "beta": 87.87, "gamma": 62.03}, "sites": [["Cu", "1a", 0, 0, 0], ["Cu", "1b", 0, 0, 0.5], ["Pd", "2i", 0.3688, 0.2631, 0.2499], ["Pu", "2i", 0.3057, 0.3883, 0.7498], ["O", "2i", 0.0225, 0.5917, 0.363], ["O", "2i", 0.0364, 0.2854, 0.1233], ["O", "2i", 0.3034, 0.0357, 0.871], ["O", "2i", 0.3228, 0.7142, 0.623], ["O", "2i", 0.34, 0.9657, 0.3713], ["O", "2i", 0.3864, 0.5917, 0.1373]], "relaxed_in": "r²SCAN+U (U = 3 eV on Cu)", "starting_structure": "a calculated one from the Alexandria database"}, "ground_state": {"method": "r²SCAN+U", "program": "our DFT code", "energy_above_hull_meV_per_atom": 108, "magnetic_order": "ferrimagnetic", "kind_of_order_is_decided_in_this_method": false}, "notes_on_the_results": {"notes": ["The remaining notes are on the crystal's structure and ground state.", "The crystal's structure is within 0.1 Å of space group C2/c.", "The crystal's relaxation began in space group P-31c with 18 atoms in the primitive cell, and didn't keep that symmetry.", "The ground state's moments on plutonium are the spins alone, without the orbital moments that spin–orbit coupling brings. The real moments on plutonium, and their order, may be quite different, or they may vanish.", "The magnetic order is undecided, since a start with parallel spins from this structure ends lower.", "Against the structure on which the magnetic orders were first compared, the lowest one's relaxation strains the crystal by up to 3.9% and shifts atoms by up to 0.28 Å.", "Relaxed from the crystal's structure, a start with parallel spins ends as low or lower, so the magnetic order is in doubt."]}, "run_times": {"this_property": ["Our DFT code, r²SCAN+U single point with Bader charges (36 atoms, 120 k-points, spin-polarised): 12 min on 16 vCPUs (Intel Xeon)."]}}